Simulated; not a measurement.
{"formula": "BaFe2(PO4)2", "space_group": "P1", "property": "electronic permittivity and Born charges", "method": {"name": "HSE06 perturbation theory, with the ions held, on the structure from r²SCAN+U (U = 2.5 eV on Fe), in its magnetic order", "program": "dft", "known_error": "In our tests of HSE06 on 15 magnetic insulators, beside four in which it gave no value or didn't finish, the electronic permittivity was typically 6% from the measured one, and no crystal's mean error was much over 10%, except in two compounds of Eu, whose values were 20 and 51% too high."}, "notes": ["The indices and the reflectance, at normal incidence, hold well below the gap and above the vibrations, and the polarisability is by Clausius and Mossotti's relation. A single permittivity is a mean over directions, and the single index and the reflectance follow from the mean electronic permittivity. The principal indices are listed lowest first, and the birefringence is their spread.", "Tensors have x along a and y in the plane of a and b, and a Born tensor is that of the atom at its site's listed position, with a row for each direction of the field. An element's sites are numbered in the structure's order.", "The structure's stability wasn't tested in HSE06.", "The remaining notes are on the crystal's structure and ground state.", "In our tests on oxides, the gap in r²SCAN with a U missed measured ones by 0.5 eV on average, and was about as often too wide as too narrow.", "r²SCAN+U can choose the wrong magnetic order, or give one to a crystal that really has none.", "With a U, an order of the d orbitals can distort a crystal far more than it really does."], "values": {"electronic_permittivity": 3.12, "refractive_index": 1.77, "principal_refractive_indices": [1.719, 1.778, 1.804], "birefringence": 0.085, "reflectance_below_the_gap": 0.077, "electronic_polarisability_Å3_per_formula_unit": 16.0, "electronic_permittivity_tensor": [[3.26, 0, 0.01], [0, 3.16, 0], [0.01, 0, 2.96]], "born_charges_e": [{"site": "Ba", "mean": 2.77, "tensor": [[2.75, 0.01, 0.01], [-0.01, 2.74, 0], [0, 0, 2.82]]}, {"site": "Fe1", "mean": 2.31, "tensor": [[2.35, 0.31, 0], [0.41, 2.57, 0.16], [0.05, 0.14, 2.01]]}, {"site": "Fe2", "mean": 2.34, "tensor": [[2.41, -0.33, 0.08], [-0.43, 2.6, -0.12], [0.08, -0.13, 2.01]]}, {"site": "P1", "mean": 3.59, "tensor": [[3.63, -0.04, 0.04], [-0.02, 3.57, -0.01], [0, -0.02, 3.58]]}, {"site": "P2", "mean": 3.59, "tensor": [[3.51, 0, 0.01], [0.04, 3.68, -0.01], [-0.01, 0.01, 3.59]]}, {"site": "O1", "mean": -1.93, "tensor": [[-2.53, -0.02, -0.72], [-0.04, -1.67, 0.04], [-0.63, 0.06, -1.58]]}, {"site": "O2", "mean": -1.83, "tensor": [[-1.71, 0.5, 0.24], [0.43, -2.2, -0.61], [0.18, -0.57, -1.58]]}, {"site": "O3", "mean": -1.75, "tensor": [[-1.48, -0.02, 0.04], [-0.01, -1.5, 0.01], [0.08, 0.02, -2.27]]}, {"site": "O4", "mean": -1.82, "tensor": [[-1.65, -0.36, 0.36], [-0.44, -2.25, 0.5], [0.33, 0.42, -1.56]]}, {"site": "O5", "mean": -1.85, "tensor": [[-1.65, -0.45, 0.36], [-0.38, -2.31, 0.57], [0.29, 0.5, -1.59]]}, {"site": "O6", "mean": -1.75, "tensor": [[-1.48, 0, -0.02], [0.01, -1.48, -0.01], [-0.04, -0.01, -2.27]]}, {"site": "O7", "mean": -1.83, "tensor": [[-1.76, 0.47, 0.26], [0.51, -2.14, -0.56], [0.21, -0.49, -1.58]]}, {"site": "O8", "mean": -1.85, "tensor": [[-2.39, -0.06, -0.64], [-0.08, -1.6, 0.03], [-0.54, 0.07, -1.57]]}]}, "structure": {"cell": {"a": 4.882, "b": 4.887, "c": 8.27, "alpha": 73.25, "beta": 73.7, "gamma": 60.16}, "sites": [["Ba", "1a", 0, 0, 0], ["Fe", "1a", 0.1728, 0.1665, 0.4898], ["Fe", "1a", 0.8265, 0.8405, 0.5106], ["P", "1a", 0.4232, 0.4301, 0.7279], ["P", "1a", 0.5822, 0.5792, 0.2728], ["O", "1a", 0.1552, 0.4438, 0.6528], ["O", "1a", 0.2579, 0.853, 0.3394], ["O", "1a", 0.3497, 0.3614, 0.9215], ["O", "1a", 0.4347, 0.7567, 0.6679], ["O", "1a", 0.5769, 0.2495, 0.3419], ["O", "1a", 0.6369, 0.6411, 0.0791], ["O", "1a", 0.7536, 0.1609, 0.665], ["O", "1a", 0.8579, 0.5733, 0.3352]], "relaxed_in": "r²SCAN+U (U = 2.5 eV on Fe)", "starting_structure": "a calculated one from the Materials Project"}, "ground_state": {"method": "r²SCAN+U", "program": "dft", "energy_above_hull_meV_per_atom": 0, "magnetic_order": "antiferromagnetic"}, "notes_on_the_results": {"notes": ["The remaining notes are on the crystal's structure and ground state.", "The crystal's relaxation began in space group R-3 with 13 atoms in the primitive cell, and didn't keep that symmetry."]}, "run_times": {"this_property": ["HSE06 single point (26 atoms, 12 k-points, spin-polarised): 6.7 min on 16 vCPUs (AMD EPYC).", "HSE06 DFPT permittivity and Born charges with their ground state (26 atoms, 12 k-points, spin-polarised): 22 min on 32 vCPUs (AMD EPYC).", "Together these used 14 vCPU-hours."]}}